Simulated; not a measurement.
{"formula": "EuYbHg2Bi4", "space_group": "I4mm", "property": "plasma frequency and Fermi velocity", "method": {"name": "r²SCAN+rVV10", "program": "The DFT code and BoltzTraP2 26.3.1", "known_error": "In our tests on 28 metals, its plasma frequencies missed the measured ones by 13% in the median and were mostly too high, most of all in the magnets Fe and FeSn, at 1.7 and 2.6 times the measured."}, "notes": ["BoltzTraP2 interpolated the bands from 7453 irreducible k-points. The sums over the Fermi surface are at 300 K, without spin–orbit coupling, averaged over magnetic domains. The plasma frequency is Drude's, unscreened. All electrons are taken to have one mean free path λ, which isn't calculated. Correlations that make electrons heavier are left out.", "These are the figures of the magnetic order that is given, and can change much with that order.", "The remaining notes are on the crystal's structure and ground state.", "r²SCAN can make the volume of a compound of divalent Eu 5% too small. r²SCAN binds trivalent Yb too weakly, by about 0.6 eV for each Yb atom beyond its usual error, and divalent YbCl₂ by 0.4, in our tests against measurement."], "caution": "Some of these results are doubtful; see the notes after them.", "values": {"plasma_frequency_eV": 2.8, "rms_fermi_velocity_1e5_m_per_s": 4.28, "resistivity_times_mean_free_path_1e-16_ohm_m2": 30.0, "lowest_plasma_frequency_eV": 2.07, "highest_plasma_frequency_eV": 3.1, "resistivity_times_mean_free_path_along_best_axis_1e-16_ohm_m2": 26.0, "resistivity_times_mean_free_path_along_worst_axis_1e-16_ohm_m2": 43.5}, "structure": {"cell": {"a": 4.781, "c": 19.501}, "sites": [["Eu", "2a", 0, 0, 0], ["Yb", "2a", 0, 0, 0.2508], ["Hg", "4b", 0, 0.5, 0.3729], ["Bi", "2a", 0, 0, 0.4819], ["Bi", "2a", 0, 0, 0.7665], ["Bi", "4b", 0, 0.5, 0.128]], "relaxed_in": "r²SCAN+rVV10", "starting_structure": "a calculated one from the Open Quantum Materials Database"}, "ground_state": {"method": "r²SCAN+rVV10", "program": "dft", "energy_above_hull_meV_per_atom": 16, "magnetic_order": "antiferromagnetic"}, "notes_on_the_results": {"notes": ["The plasma frequency is 3.10 eV in the ab plane and 2.07 along c, with a root mean square of 2.80. On their own k-mesh, these sums have 0.46 states per eV and atom at the Fermi level.", "The resistivity times λ is 26.0 × 10⁻¹⁶ Ω m² in the ab plane and 43.5 along c, with a harmonic mean of 30.0.", "These figures aren't quite converged: between the two densest k-meshes that were used, the lowest, the middle and the highest plasma frequency differ by 0.06, 0.15 and 0.12 eV, and their root mean square by 4%.", "r²SCAN+rVV10 puts europium's and ytterbium's filled 4f states too high, so the real crystal may be a semiconductor, with no Fermi surface.", "The remaining notes are on the crystal's structure and ground state.", "r²SCAN puts europium's and ytterbium's filled 4f states too high, which often closes a gap. In that functional the crystal's electrons nearly fill whole bands, so the real one may well be a semiconductor.", "Spin–orbit coupling takes the ground state's density of states at the Fermi level from 0.45 to 0.59 per eV per atom.", "r²SCAN+rVV10 can choose the wrong magnetic order in a metal."]}, "run_times": {"this_property": ["r²SCAN+rVV10 single point with band energies, 31 runs (16 atoms, 288 k-points, spin-polarised): from 90 s (bands at 144 k-points) to 14 min (bands at 497 k-points) on 16 vCPUs, summing to 4.3 h.", "BoltzTraP2, band interpolation and Boltzmann transport, 5 runs (16 atoms): from 6 s (36 bands, 50 irreducible k-points) to 54 s (38 bands, 2,480 irreducible k-points) on 4 vCPUs (AMD EPYC), summing to 1.7 min.", "BoltzTraP2, band interpolation and Boltzmann transport (16 atoms, 38 bands, 7,453 irreducible k-points): 2.5 min on 32 vCPUs (AMD EPYC).", "Together these used 69 vCPU-hours."]}}